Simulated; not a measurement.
{"series": "Ions by the loss of OEt from InMeₙ(OEt), in the gas", "what_changes": "the number of Me ligands, n", "about": "These values are gathered from the members' own records, and the series may have further members that aren't given here. A pair of members is compared in the methods that have both. The methods disagree on it if two put it in opposite orders, each by more than any stated margin, and it's otherwise too close to tell if one is within that margin. Signs are counted likewise. A percentage is null where the mean size is within the margin. Agreement between methods doesn't show that they're right.", "quantities": [{"quantity": "the threshold at 0 K of dissociative attachment, with the electron on what is lost, in eV", "methods_and_checks": ["A threshold is the least energy that an electron has to bring for the parts at rest, with no barrier or resonance calculated, and a negative one means that the step gives out energy. Single points in PySCF, in a triple-zeta basis with diffuse functions (quadruple zeta for CCSD(T)), on ωB97X-D3(BJ) structures, with a shared spin–orbit shift and, unless the value is vertical, zero-point energy. A member may never have been made. Each ion has the lowest form that any start reached. Other isomers weren't searched for, and may lie lower. Thresholds of attachment aren't checked against measurements."], "members": [{"member": "e⁻ + In(OEt) → In + OEt⁻", "ωB97M-V": 1.78, "PBE0-D3(BJ)": 1.75, "r²SCAN-D4": 1.76, "B2GP-PLYP-D3(BJ)": 1.87, "CCSD(T)": 1.81}, {"member": "e⁻ + InMe(OEt) → InMe + OEt⁻", "ωB97M-V": 0.22, "PBE0-D3(BJ)": 0.28, "r²SCAN-D4": 0.38, "B2GP-PLYP-D3(BJ)": 0.24, "CCSD(T)": 0.2}], "agreement": {"margin": 0.05, "all methods": {"on_each_member's_sign": {"agree": 2, "disagree": 0}, "on_each_pair's_order": {"agree": 1, "disagree": 0}}, "PBE0-D3(BJ) against ωB97M-V": {"on_each_member's_sign": {"agree": 2, "disagree": 0}, "on_each_pair's_order": {"agree": 1, "disagree": 0}, "mean_difference": 0.015, "mean_absolute_difference_as_percent_of_the_mean_size": 4.5, "mean_absolute_difference_in_changes_between_members_as_percent_of_their_mean_size": 5.8}, "r²SCAN-D4 against ωB97M-V": {"on_each_member's_sign": {"agree": 2, "disagree": 0}, "on_each_pair's_order": {"agree": 1, "disagree": 0}, "mean_difference": 0.07, "mean_absolute_difference_as_percent_of_the_mean_size": 9.0, "mean_absolute_difference_in_changes_between_members_as_percent_of_their_mean_size": 11.5}, "B2GP-PLYP-D3(BJ) against ωB97M-V": {"on_each_member's_sign": {"agree": 2, "disagree": 0}, "on_each_pair's_order": {"agree": 1, "disagree": 0}, "mean_difference": 0.055, "mean_absolute_difference_as_percent_of_the_mean_size": 5.5, "mean_absolute_difference_in_changes_between_members_as_percent_of_their_mean_size": 4.5}, "CCSD(T) against ωB97M-V": {"on_each_member's_sign": {"agree": 2, "disagree": 0}, "on_each_pair's_order": {"agree": 1, "disagree": 0}, "mean_difference": 0.005, "mean_absolute_difference_as_percent_of_the_mean_size": 2.5, "mean_absolute_difference_in_changes_between_members_as_percent_of_their_mean_size": 3.2}}}, {"quantity": "the threshold at 0 K of dissociative ionisation, in eV", "methods_and_checks": ["A threshold is the least energy that an electron has to bring for the parts at rest, with no barrier or resonance calculated, and a negative one means that the step gives out energy. Single points in PySCF, in a triple-zeta basis with diffuse functions (quadruple zeta for CCSD(T)), on ωB97X-D3(BJ) structures, with a shared spin–orbit shift and, unless the value is vertical, zero-point energy. A member may never have been made. Each ion has the lowest form that any start reached. Other isomers weren't searched for, and may lie lower. The check that follows covers only the members that are marked as within it. On 16 measured thresholds of dissociative ionisation (of halomethanes, three hydrides and three carbonyls), ωB97M-V is off by a mean of 0.25 eV (2.1%), which passes the limit of 3% that was set beforehand, as do its trends."], "members": [{"member": "e⁻ + In(OEt) → In⁺ + OEt + 2 e⁻", "note": "OEt keeps 1 imaginary mode, of up to 64i cm⁻¹, which pushing the atoms that way didn't remove.", "ωB97M-V": 9.09, "PBE0-D3(BJ)": 9.03, "r²SCAN-D4": 9.17, "B2GP-PLYP-D3(BJ)": 9.21, "CCSD(T)": 9.22}, {"member": "e⁻ + InMe(OEt) → InMe⁺ + OEt + 2 e⁻", "note": "OEt keeps 1 imaginary mode, of up to 64i cm⁻¹, which pushing the atoms that way didn't remove.", "ωB97M-V": 9.18, "PBE0-D3(BJ)": 9.03, "r²SCAN-D4": 9.13, "B2GP-PLYP-D3(BJ)": 9.16, "CCSD(T)": 9.28}], "agreement": {"margin": 0.05, "all methods": {"on_each_member's_sign": {"agree": 2, "disagree": 0}, "on_each_pair's_order": {"agree": 0, "disagree": 0, "too_close_to_tell": 1}}, "PBE0-D3(BJ) against ωB97M-V": {"on_each_member's_sign": {"agree": 2, "disagree": 0}, "on_each_pair's_order": {"agree": 0, "disagree": 0, "too_close_to_tell": 1}, "mean_difference": -0.105, "mean_absolute_difference_as_percent_of_the_mean_size": 1.1, "mean_absolute_difference_in_changes_between_members_as_percent_of_their_mean_size": 100.0}, "r²SCAN-D4 against ωB97M-V": {"on_each_member's_sign": {"agree": 2, "disagree": 0}, "on_each_pair's_order": {"agree": 0, "disagree": 0, "too_close_to_tell": 1}, "mean_difference": 0.015, "mean_absolute_difference_as_percent_of_the_mean_size": 0.7, "mean_absolute_difference_in_changes_between_members_as_percent_of_their_mean_size": 144.4}, "B2GP-PLYP-D3(BJ) against ωB97M-V": {"on_each_member's_sign": {"agree": 2, "disagree": 0}, "on_each_pair's_order": {"agree": 0, "disagree": 0, "too_close_to_tell": 1}, "mean_difference": 0.05, "mean_absolute_difference_as_percent_of_the_mean_size": 0.8, "mean_absolute_difference_in_changes_between_members_as_percent_of_their_mean_size": 155.6}, "CCSD(T) against ωB97M-V": {"on_each_member's_sign": {"agree": 2, "disagree": 0}, "on_each_pair's_order": {"agree": 1, "disagree": 0}, "mean_difference": 0.115, "mean_absolute_difference_as_percent_of_the_mean_size": 1.3, "mean_absolute_difference_in_changes_between_members_as_percent_of_their_mean_size": 33.3}}}, {"quantity": "the threshold at 0 K of dissociative attachment, with the electron on what remains, in eV", "methods_and_checks": ["A threshold is the least energy that an electron has to bring for the parts at rest, with no barrier or resonance calculated, and a negative one means that the step gives out energy. Single points in PySCF, in a triple-zeta basis with diffuse functions (quadruple zeta for CCSD(T)), on ωB97X-D3(BJ) structures, with a shared spin–orbit shift and, unless the value is vertical, zero-point energy. A member may never have been made. Each ion has the lowest form that any start reached. Other isomers weren't searched for, and may lie lower. Thresholds of attachment aren't checked against measurements."], "members": [{"member": "e⁻ + In(OEt) → In⁻ + OEt", "note": "One determinant may give only part of the spin–orbit lowering of the free In⁻, so thresholds that produce it may be too high. OEt keeps 1 imaginary mode, of up to 64i cm⁻¹, which pushing the atoms that way didn't remove.", "ωB97M-V": 3.09, "PBE0-D3(BJ)": 2.84, "r²SCAN-D4": 2.81, "B2GP-PLYP-D3(BJ)": 3.25, "CCSD(T)": 3.17}, {"member": "e⁻ + InMe(OEt) → InMe⁻ + OEt", "note": "OEt keeps 1 imaginary mode, of up to 64i cm⁻¹, which pushing the atoms that way didn't remove.", "ωB97M-V": 1.67, "PBE0-D3(BJ)": 1.52, "r²SCAN-D4": 1.58, "B2GP-PLYP-D3(BJ)": 1.73, "CCSD(T)": 1.71}], "agreement": {"margin": 0.05, "all methods": {"on_each_member's_sign": {"agree": 2, "disagree": 0}, "on_each_pair's_order": {"agree": 1, "disagree": 0}}, "PBE0-D3(BJ) against ωB97M-V": {"on_each_member's_sign": {"agree": 2, "disagree": 0}, "on_each_pair's_order": {"agree": 1, "disagree": 0}, "mean_difference": -0.2, "mean_absolute_difference_as_percent_of_the_mean_size": 8.4, "mean_absolute_difference_in_changes_between_members_as_percent_of_their_mean_size": 7.0}, "r²SCAN-D4 against ωB97M-V": {"on_each_member's_sign": {"agree": 2, "disagree": 0}, "on_each_pair's_order": {"agree": 1, "disagree": 0}, "mean_difference": -0.185, "mean_absolute_difference_as_percent_of_the_mean_size": 7.8, "mean_absolute_difference_in_changes_between_members_as_percent_of_their_mean_size": 13.4}, "B2GP-PLYP-D3(BJ) against ωB97M-V": {"on_each_member's_sign": {"agree": 2, "disagree": 0}, "on_each_pair's_order": {"agree": 1, "disagree": 0}, "mean_difference": 0.11, "mean_absolute_difference_as_percent_of_the_mean_size": 4.6, "mean_absolute_difference_in_changes_between_members_as_percent_of_their_mean_size": 7.0}, "CCSD(T) against ωB97M-V": {"on_each_member's_sign": {"agree": 2, "disagree": 0}, "on_each_pair's_order": {"agree": 1, "disagree": 0}, "mean_difference": 0.06, "mean_absolute_difference_as_percent_of_the_mean_size": 2.5, "mean_absolute_difference_in_changes_between_members_as_percent_of_their_mean_size": 2.8}}}]}